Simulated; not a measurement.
{"formula": "TaNbW", "space_group": "Fmm2", "property": "Bader charges", "method": {"name": "r²SCAN, with Bader's analysis of the density", "program": "our DFT code", "known_error": "In our tests on over 100 crystals, our DFT code's and VASP's mean charges of an element differed by 0.01 e in the median, and by about 0.3 e at most, in perchlorates, where our DFT code's match a calculation with all the electrons."}, "notes": ["A Bader charge is not an oxidation state: in a salt it's usually smaller, and in an alloy it also counts how the atoms share the space.", "Our own script averages the atoms' charges, and gives any maximum of the density on a bond between two like atoms of a non-metal or metalloid to those atoms.", "Electrons between the atoms, as in an electride, count as an atom's unless the density has a maximum there.", "The values leave out spin–orbit coupling."], "values": {"mean_charges_e": {"Ta": 0.18, "Nb": 0.31, "W": -0.49}, "mean_basin_volumes_Å3": {"Ta": 17.0, "Nb": 16.1, "W": 18.5}}, "structure": {"cell": {"a": 3.236, "b": 4.655, "c": 13.7}, "sites": [["Ta", "4a", 0, 0, 0], ["Nb", "4a", 0, 0, 0.3259], ["W", "4a", 0, 0, 0.6622]], "relaxed_in": "r²SCAN", "starting_structure": "a calculated one from the Materials Project"}, "ground_state": {"method": "r²SCAN", "program": "our DFT code", "energy_above_hull_meV_per_atom": 45, "magnetic_order": "none"}, "notes_on_the_results": {"notes": ["The remaining notes are on the crystal's structure and ground state.", "Another structure of this formula, one from Alexandria in space group C2/m, lies 25 meV per atom below the crystal."]}, "run_times": {"this_property": ["Our DFT code, r²SCAN single point with Bader charges (3 atoms, 4,116 k-points): 41 s on 4 vCPUs (AMD EPYC)."]}}